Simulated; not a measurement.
{"formula": "SiO2", "space_group": "C2/m", "property": "effective masses", "method": {"name": "r²SCAN without spin–orbit coupling or phonons, as the bare bands' conductivity masses, averaged over each edge's carriers at 300 K", "program": "The DFT code and BoltzTraP2 26.3.1", "known_error": "We have no test on bands as narrow as its holes', whose masses depend strongly on the functional, and whose real carriers often hop as small polarons, while in our tests the electrons' masses of 12 semiconductors were 8% off HSE06's."}, "notes": ["A carrier's mass is the harmonic mean over directions.", "The distance to the next band is the least at one k-point, among the states within 0.1 eV of the edge.", "Coordinates of k are in the reciprocal axes of the conventional cell.", "The remaining notes are on the crystal's structure and ground state.", "The gap in r²SCAN is typically 20 to 30% too narrow, by our tests."], "caution": "The crystal's structure or ground state is in some doubt; see the notes after the results.", "values": {"electron_mass_mₑ": 0.62, "electron_masses_by_direction_mₑ": {"at 9° from the normal to the ab plane": 0.57, "at 9° from a": 0.6, "along b": 0.69}, "electron_density_of_states_mass_mₑ": 0.61, "effective_density_of_conduction_states_at_300_K_per_cm3": 1.2e+19, "conduction_bottom_at": "Γ", "distance_to_the_next_conduction_band_eV": 0.44, "hole_mass_mₑ": 7.3, "hole_masses_by_direction_mₑ": {"at 4° from c": 3.9, "at 4° from the normal to the bc plane": 8.3, "along b": 30}, "hole_density_of_states_mass_mₑ": 6.9, "effective_density_of_valence_states_at_300_K_per_cm3": 4.5e+20, "valence_top_at": "near k = (0.33, 0, −0.5)", "distance_to_the_next_valence_band_eV": 0.0}, "measured": ["Measured on SiO2 (amorphous): electron mass 0.5 m_e (film, tunnelling effective mass, thermally grown thin oxide, Fowler-Nordheim tunnelling)."], "structure": {"cell": {"a": 9.624, "b": 30.754, "c": 7.356, "beta": 91.68}, "sites": [["Si", "4g", 0, 0.0808, 0], ["Si", "8j", 0.0089, 0.2294, 0.2857], ["Si", "8j", 0.1208, 0.0496, 0.3689], ["Si", "8j", 0.1602, 0.378, 0.5269], ["Si", "8j", 0.1898, 0.1525, 0.8323], ["Si", "8j", 0.1967, 0.3014, 0.8208], ["O", "4h", 0, 0.0666, 0.5], ["O", "4h", 0, 0.2384, 0.5], ["O", "4h", 0, 0.3921, 0.5], ["O", "4i", 0.1624, 0, 0.419], ["O", "8j", 0.0643, 0.0507, 0.1605], ["O", "8j", 0.0635, 0.1835, 0.7638], ["O", "8j", 0.0654, 0.2691, 0.8203], ["O", "8j", 0.1241, 0.1101, 0.9241], ["O", "8j", 0.1684, 0.2272, 0.2272], ["O", "8j", 0.174, 0.339, 0.6715], ["O", "8j", 0.2127, 0.3225, 0.0204], ["O", "8j", 0.2178, 0.3617, 0.3354], ["O", "8j", 0.2458, 0.4196, 0.6018]], "relaxed_in": "r²SCAN", "starting_structure": "a calculated one from the Materials Project"}, "ground_state": {"method": "r²SCAN", "program": "dft", "energy_above_hull_meV_per_atom": 15, "magnetic_order": "none"}, "notes_on_the_results": {"notes": ["The remaining notes are on the crystal's structure and ground state.", "The crystal lies 15 meV per atom above another structure of this formula, a measured one (COD 9005017) in space group P3_221."]}, "run_times": {"this_property": ["r²SCAN single point with band energies, 6 runs (66 atoms, 10 k-points): from 11 s (bands at 1 k-point) to 2.6 min (bands at 320 k-points) on 16 vCPUs (AMD EPYC), summing to 9.2 min.", "BoltzTraP2, band interpolation and Boltzmann transport (66 atoms, 20 bands, 317 irreducible k-points): 4 s on 4 vCPUs (AMD EPYC).", "Together these used 2.5 vCPU-hours."]}}